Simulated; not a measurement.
{"material": "amorphous Ge₃₃S₃₇Se₃₀", "nominal_atomic_percent": {"Ge": 33.0, "S": 37.0, "Se": 30.0}, "how_its_cells_were_made": "A learned potential (a NEP) cooled 6 melts of about 100 atoms (starting temperature 1200 K) at 0.7 K/ps, under 0.3 GPa, and another, PET-MAD, annealed them. VASP, in r²SCAN+rVV10 without spin, then relaxed each glass's atoms and volume at 0 K. The melts were cooled under a load, which was chosen to bring six trial glasses near their measured densities. So fast a quench leaves more disorder than a real glass has, and the composition may really crystallise or unmix.", "cell": "Number 3 of 6. One cell's values scatter about the glass's.", "atoms_in_the_cell": {"Ge": 33, "S": 37, "Se": 30}, "structure": {"method": "A learned potential's quench, last relaxed in r²SCAN+rVV10 by our DFT code.", "cubic_cell_side_angstrom": 14.088, "positions_angstrom": {"Ge": [[8.06, 5.29, 10.13], [11.69, 11.58, 8.21], [10.28, 12.52, 10.1], [0.47, 9.72, 1.0], [6.35, 3.33, 3.2], [10.86, 3.79, 7.72], [6.63, 12.57, 10.77], [11.74, 9.3, 5.25], [5.12, 6.21, 9.95], [6.81, 10.42, 13.64], [12.81, 6.71, 7.52], [8.27, 8.17, 4.23], [14.09, 4.8, 12.8], [13.56, 12.16, 10.86], [14.08, 13.95, 7.92], [3.97, 2.9, 4.8], [11.52, 10.92, 2.12], [8.93, 12.46, 1.65], [11.48, 5.7, 10.64], [1.85, 12.94, 13.68], [2.27, 2.12, 12.23], [2.22, 6.4, 7.32], [11.88, 2.92, 0.89], [5.83, 8.7, 5.67], [6.3, 13.62, 7.25], [8.99, 0.9, 7.8], [5.42, 8.15, 2.24], [3.12, 14.05, 6.14], [2.13, 7.17, 0.98], [6.05, 9.12, 10.81], [0.47, 1.93, 5.13], [9.1, 3.38, 1.93], [4.67, 0.62, 12.57]], "S": [[7.48, 7.29, 2.31], [3.99, 13.28, 0.1], [13.03, 6.59, 12.02], [8.53, 11.79, 13.58], [12.55, 3.17, 12.88], [13.5, 10.68, 9.18], [13.55, 8.35, 6.19], [13.58, 0.17, 10.05], [0.51, 6.06, 8.7], [12.79, 10.79, 3.99], [3.7, 2.02, 6.83], [1.75, 0.26, 4.36], [4.98, 12.99, 5.54], [11.18, 13.02, 1.55], [7.5, 13.67, 2.53], [1.62, 8.65, 13.48], [7.24, 8.48, 12.72], [5.23, 4.68, 4.64], [1.8, 3.67, 4.27], [12.45, 13.04, 6.7], [10.0, 1.74, 0.72], [8.39, 11.3, 10.17], [5.28, 12.62, 8.99], [4.25, 8.31, 4.15], [7.12, 7.18, 9.37], [7.31, 7.04, 5.9], [12.4, 9.59, 0.52], [4.29, 6.57, 1.07], [4.1, 2.6, 13.45], [3.25, 0.68, 10.83], [10.64, 1.86, 6.66], [9.43, 10.37, 2.48], [6.79, 0.43, 11.89], [9.55, 5.53, 11.76], [12.65, 1.89, 4.05], [4.81, 1.67, 3.18], [5.32, 11.25, 12.05]], "Se": [[1.58, 5.76, 5.0], [8.51, 12.93, 6.73], [7.35, 10.29, 4.79], [10.34, 10.06, 6.99], [1.11, 8.31, 2.8], [2.47, 8.77, 6.99], [4.66, 9.09, 7.7], [6.81, 1.83, 7.64], [8.45, 2.93, 4.16], [2.02, 12.73, 7.72], [6.11, 4.3, 11.01], [8.62, 4.48, 7.97], [1.51, 11.47, 11.83], [0.58, 0.84, 13.37], [11.54, 12.07, 12.08], [6.98, 3.95, 1.01], [5.41, 10.4, 1.48], [12.06, 4.99, 6.09], [3.87, 7.75, 11.11], [13.61, 1.68, 2.0], [1.06, 5.0, 0.81], [4.09, 5.17, 8.04], [11.0, 4.85, 1.92], [0.18, 2.18, 7.42], [9.73, 0.72, 10.07], [11.13, 7.41, 9.04], [1.47, 4.01, 11.1], [1.13, 11.92, 1.62], [12.03, 3.58, 9.76], [10.57, 7.62, 4.07]]}}, "density": {"method": "The volume that VASP's r²SCAN+rVV10 gave after the learned potential's quench.", "known_error": "It was about 4% under the measured density in 32 chalcogenide glasses and films.", "g_per_cm3": 3.54}, "thermal_conductivity": {"method": "Calculated by the harmonic theory of Allen and Feldman, in r²SCAN+rVV10 without spin, by our plane-wave PAW DFT code. That relaxed the cell's atoms again at its volume, to 0.003 eV/Å, and found its force constants by perturbation theory, at 300 eV and Γ. They were interpolated to 4×4×4 wavevectors, with the long-ranged forces of the Born charges. A mode's diffusivity sums its couplings to the others by the heat flux, and we gave that sum's delta function a Gaussian's standard deviation of 0.55 meV, which is four spacings of the lower half of the modes. The modes have Bose–Einstein statistics, and the structure is frozen at every temperature. Anharmonicity, the long free paths of sound waves, any electrons' heat and a film's interfaces are left out.", "known_error": "It usually reads low, and it failed its check on changes. For about 35 chalcogenide glasses and films at room temperature, it gave a median of about 0.75 of the measured value, and 0.6 to 1.15 for eight in ten. Most bulk selenides read about 0.7, as did Ge₂Sb₂Te₅, the best-measured film, while one laboratory's films and two Te-rich glasses mostly read high. It followed the changes among bulk Ge–Ga–Se glasses, but among like tellurides it did worse than assuming none. Other temperatures are unchecked, and many such glasses soften or crystallise below 600 K.", "at_300_k_w_per_m_k": 0.19, "along_x_y_and_z_at_300_k_w_per_m_k": [0.267, 0.146, 0.159], "by_temperature_w_per_m_k": {"100 K": 0.159, "150 K": 0.175, "200 K": 0.183, "250 K": 0.188, "300 K": 0.19, "400 K": 0.193, "500 K": 0.195, "600 K": 0.195}}, "dielectric_response": {"method": "Perturbation theory in r²SCAN+rVV10 by our DFT code, on one shifted k-point, with the ions' part from the harmonic modes at Γ. One soft mode can dominate that part in a cell.", "known_error": "These weren't checked against measurements, and defect levels in a quenched cell's gap can inflate them. In 99 chalcogenide cells the electronic constant was a median 6% above that of a method in VASP, and the static one 9%.", "electronic_dielectric_constant": 5.59, "static_dielectric_constant": 7.87, "mean_born_charges_e": {"Ge": 2.52, "S": -1.45, "Se": -0.98}}, "run_times": ["r²SCAN+rVV10 relaxation, perturbation theory with a field and Allen–Feldman sums in our DFT code (100 atoms): 805 s on 16 vCPUs (AMD EPYC)."]}